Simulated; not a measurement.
{"formula": "Fe5Co3", "space_group": "P2/m", "property": "plasma frequency and Fermi velocity", "method": {"name": "r²SCAN", "program": "The DFT code and BoltzTraP2 26.3.1", "known_error": "In our tests on 28 metals, its plasma frequencies missed the measured ones by 13% in the median and were mostly too high, most of all in the magnets Fe and FeSn, at 1.7 and 2.6 times the measured."}, "notes": ["BoltzTraP2 interpolated the bands from 12597 irreducible k-points. The sums over the Fermi surface are at 300 K, without spin–orbit coupling. The plasma frequency is Drude's, unscreened. All electrons are taken to have one mean free path λ, which isn't calculated. Correlations that make electrons heavier are left out.", "These are the figures of the magnetic order that is given, and can change much with that order.", "The remaining notes are on the crystal's structure and ground state.", "r²SCAN puts the magnetic metals Cr, Fe and Co too low in energy beside many of their compounds, so one that has been made can seem unstable, most of all where that element is among its competing phases.", "r²SCAN can give a metal moments that are too large, or that the real one lacks, and can choose the wrong order."], "structure": {"cell": {"a": 4.728, "b": 4.014, "c": 4.91, "beta": 100.33}, "sites": [["Fe", "1a", 0, 0, 0], ["Fe", "2m", 0.4924, 0, 0.7486], ["Fe", "2n", 0.245, 0.5, 0.3751], ["Co", "1c", 0, 0, 0.5], ["Co", "2n", 0.2502, 0.5, 0.8759]], "relaxed_in": "r²SCAN", "starting_structure": "a calculated one from the Alexandria database"}, "values": {"plasma_frequency_eV": 6.6, "rms_fermi_velocity_1e5_m_per_s": 7.27, "resistivity_times_mean_free_path_1e-16_ohm_m2": 10.0, "lowest_plasma_frequency_eV": 6.54, "highest_plasma_frequency_eV": 6.67, "resistivity_times_mean_free_path_along_best_axis_1e-16_ohm_m2": 9.63, "resistivity_times_mean_free_path_along_worst_axis_1e-16_ohm_m2": 10.7, "spin_polarisation_of_current_percent": 74}, "ground_state": {"method": "r²SCAN", "program": "dft", "energy_above_hull_meV_per_atom": 19, "magnetic_order": "ferromagnetic"}, "notes_on_the_results": {"notes": ["The plasma frequency is 6.67 eV along b, 6.58 at 4° from the normal to the bc plane and 6.54 at 4° from c, with a root mean square of 6.60.", "The resistivity times λ is 9.63 × 10⁻¹⁶ Ω m² along b, 9.86 at 12° from the normal to the bc plane and 10.7 at 12° from c, with a harmonic mean of 10.0.", "The mean plasma frequency is 6.16 eV for the majority spin and 2.36 eV for the minority spin, which add in squares. In these sums the two spins have 0.13 and 0.23 states per eV and atom, with root-mean-square velocities of 11.2 and 3.28 × 10⁵ m/s. With one relaxation time, the current's spin polarisation is 74%, in favour of the majority spin.", "The remaining notes are on the crystal's structure and ground state.", "The crystal lies 19 meV per atom above another structure of this formula, one from the Materials Project in space group Im-3m."]}, "run_times": {"this_property": ["r²SCAN single point with band energies, 51 runs (8 atoms, 924 k-points, spin-polarised): from 16 s (bands at 406 k-points) to 66 s (bands at 407 k-points) on 16 vCPUs, summing to 34 min.", "BoltzTraP2, band interpolation and Boltzmann transport, 3 runs (8 atoms): from 25 s (13 bands, 252 irreducible k-points) to 42 s (13 bands, 1,629 irreducible k-points) on 4 vCPUs (Intel Xeon), summing to 92 s.", "BoltzTraP2, band interpolation and Boltzmann transport, 2 runs (8 atoms, 13 bands): 66 s (4,471 irreducible k-points) and 8.1 min (12,597 irreducible k-points) on 32 vCPUs (Intel Xeon).", "Together these used 14 vCPU-hours."]}}